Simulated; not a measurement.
{"formula": "TiS2", "space_group": "P-3m1", "property": "relaxed structure and ground state", "method": {"name": "MS2", "program": "VASP 6.6.1", "in_general": "The crystal is relaxed with density functional theory in VASP, a plane-wave PAW code, using MS2, a meta-GGA functional, with spin. DFT starts from a learned potential's guess (PET-MAD or PET-OMat) where that lies near the starting structure, and from the starting structure too where the guess goes far. A few collinear magnetic orders are tried wherever a moment survives, and the relaxation keeps the starting symmetry unless such an order lowers it. All this is at 0 K, for perfectly ordered crystals, without zero-point energy, spin–orbit coupling, a Hubbard U or long-range dispersion forces. VASP gives the energies, forces and stresses, and our own optimiser moves the atoms and the cell, with the stress corrected for the finite cutoff. In our tests, runs on one structure settled in states up to 0.17 eV per atom apart, and volumes were up to 8% too small."}, "structure": {"cell": {"a": 3.418, "c": 6.114}, "sites": [["Ti", "1a", 0, 0, 0], ["S", "2d", "1/3", "2/3", 0.2301]], "relaxed_in": "MS2", "starting_structure": "a measured one from the Crystallography Open Database", "before_relaxation": {"space_group": "P-3m1", "cell": {"a": 3.412, "c": 5.695}, "sites": [["Ti", "1a", 0, 0, 0], ["S", "2d", "1/3", "2/3", 0.25]]}}, "values": {"volume_Å3_per_atom": 20.62, "density_g_per_cm3": 3.01, "formation_energy_eV_per_atom": -1.426, "band_gap_eV": 0.28, "least_direct_gap_eV": 0.73, "magnetic_order": "none"}, "measured": ["Measured at an unlisted temperature: a = 3.412 Å and c = 5.695 Å (Ehrlich, Zeitschrift für anorganische und allgemeine Chemie 260, 1, 1949; COD 1537865). The relaxed volume is 7.7% larger. In the measured cell, the relaxed fractional coordinates put every atom within 0.12 Å of its measured place."], "notes_on_the_results": {"notes": ["Relaxed TiS₂: space group P-3m1, 3 atoms in the primitive cell, 20.62 Å³ per atom, 3.01 g/cm³", "Neighbours: Ti has 6 S at 2.42 Å [TiS₆ octahedron]. S has 3 Ti at 2.42 Å. The shortest Ti–Ti distance is 3.42 Å.", "The strongest bonds, judged by their lengths, form layers, and the shortest contact between those is S–S at 3.85 Å.", "Formation energy: −1.426 eV per atom, from hcp Ti (space group P6_3/mmc) and orthorhombic S₈ (space group Fddd).", "Magnetism: no moments. No lower state came from starting with parallel or opposed spins.", "Band gap (MS2): 0.28 eV, indirect, from Γ to L. The least direct gap is 0.73 eV, at Γ."]}, "run_times": {"this_calculation": ["VASP, MS2 single point, 5 runs: from 18 s (3 atoms, 196 k-points, light settings) to 2.0 min (6 atoms, 96 k-points, spin-polarised, light settings) on 4 vCPUs (AMD EPYC), summing to 4.0 min.", "The learned potential PET-OMat, finite-difference Hessian to precondition DFT's relaxation, 2 runs (3 atoms): 7 to 11 s each on 4 vCPUs (AMD EPYC).", "VASP, MS2 relaxation, 2 runs (3 atoms, 4 steps): 74 s (196 k-points) and 86 s (375 k-points) on 4 vCPUs (AMD EPYC).", "VASP, MS2 single point with band energies (3 atoms, 375 k-points, bands at 260 k-points): 2.0 min on 4 vCPUs (AMD EPYC).", "Together these used 36 vCPU-minutes."]}}